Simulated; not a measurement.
{"formula": "ScCu5Ga7", "space_group": "Imm2", "property": "optical response and colour of a metal", "method": {"name": "r²SCAN", "program": "dft", "known_error": "In our tests on 21 metals, its reflectance near 633 nm missed the measured one by 4 percentage points in the median, but by 19 to 28 in copper, TiN and AuAl₂, and in an earlier test by 38 in VN."}, "notes": ["The spectrum is that of independent particles, without local fields or spin–orbit coupling. The free electrons' damping isn't calculated, but taken as 0.1 eV. The transitions between bands are smeared by 0.1 eV, and their lifetimes, which would smooth peaks and dips, are left out.", "A reflectance is a flat surface's at normal incidence, and the colour is that of its mirror reflection in daylight. They and ε are means over polarisations. The film is free-standing and has that mean ε, and the sunlight is AM1.5G. The sphere is far smaller than the wavelength, and a value for a range is a mean over photon energy.", "r²SCAN puts the filled d bands of Cu too high, so any transitions from them begin too low, in a true metal by some tenths of an eV.", "The lowest plasmon is taken as the first energy at which ε₁ rises through zero with an ε₂ under 2, or under 5 if that zero is sharp. The strongest peak of energy loss can lie far higher. Over 8 eV ε₁ often grazes zero, so the plasmon can be many eV wide, and another zero could have counted. Its energy hasn't been tested against measurement."], "structure": {"cell": {"a": 5.132, "b": 8.666, "c": 8.39}, "sites": [["Sc", "2a", 0, 0, 0], ["Cu", "2b", 0, 0.5, 0.2593], ["Cu", "8e", 0.2477, 0.2523, 0.7466], ["Ga", "2a", 0, 0, 0.3494], ["Ga", "2a", 0, 0, 0.6552], ["Ga", "2b", 0, 0.5, 0.7322], ["Ga", "4d", 0, 0.3133, 0.4893], ["Ga", "4d", 0, 0.3385, 0.0054]], "relaxed_in": "r²SCAN", "starting_structure": "a calculated one from the Alexandria database"}, "values": {"unscreened_plasma_energy_of_free_electrons_eV": 4.96, "least_unscreened_plasma_energy_over_polarisations_eV": 4.74, "polarisation_of_plasmon_and_onset": "none, as they are those of the mean ε", "lowest_plasmon_eV": 14.99, "interband_onset_eV": null, "reflectance_percent": {"450 nm": 68, "550 nm": 66, "633 nm": 66, "650 nm": 65}, "permittivity_at_633_nm": {"ε1": -5.5, "ε2": 37}, "interband_ε2": {"0.5 eV": 92, "0.75 eV": 45, "1 eV": 36, "1.25 eV": 35, "1.5 eV": 39, "2 eV": 36, "3 eV": 18, "5 eV": 7.2}, "plasmonic_quality_−ε1/ε2_at_633_nm": 0.15, "colour_CIELAB": {"L*": 85, "a*": 0, "b*": -1, "C*": 1}, "sunlight_absorbed_by_an_opaque_piece_percent": 33, "daylight_through_a_10_nm_film_percent": 12, "width_of_hyperbolic_range_eV": 0.0, "absorption_of_a_small_sphere_in_water_um2_per_um3": {"400 to 700 nm": 9.1, "700 to 1350 nm": 3.6}, "mean_interband_ε2_from_800_to_2500_nm": 44}, "ground_state": {"method": "r²SCAN", "program": "dft", "energy_above_hull_meV_per_atom": 31, "magnetic_order": "none"}, "notes_on_the_results": {"notes": ["The free electrons' plasma energy is 4.96 eV (5.1 along a, 5.0 along b and 4.7 along c). The mean ε₁ first rises through zero at 1.21 eV, but with an ε₂ of 36 that is too damped to count as a plasmon. The lowest zero that is sharp, or has little loss, is the plasmon at 14.99 eV.", "The mean ε₂ of the transitions between bands is already over 1 at 0.3 eV, the lowest energy that is looked at, so no onset is given. A clear window, in which it stays under 1 just above the plasmon, is looked for only where the plasmon lies under 5 eV.", "At 633 nm, by axis, ε is −11 + 39i along a, −6.5 + 35i along b and 0.71 + 38i along c. Depending on the polarisation, it reflects 69% along a, 65% along b and 63% along c, a contrast of 5 points by the unrounded values.", "The absorption of a small sphere of it in water has no strong, clear peak between 0.5 and 5 eV, but rises to 70 μm² per μm³ by 5 eV. The sphere's plasmon needs ε₁ near −3.5 and a small ε₂.", "From 1.09 eV to 1.99 eV, ε₁ is negative for one polarisation and positive for another. But to count as hyperbolic it has to be larger in size than ε₂ in both, and no such range is 0.05 eV wide. Within that stretch it comes nearest at 1.24 eV, where ε is 3.6 + 46i along a, −5.8 + 34i along b and 5.0 + 31i along c."]}, "run_times": {"this_property": ["r²SCAN single point with independent-particle optics (13 atoms, 320 k-points, 80-point k-mesh for the optics, 163 bands, k·p interpolation between the k-points): 2.1 min on 4 vCPUs (AMD EPYC)."]}}